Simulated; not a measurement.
{"material": "amorphous Ta₇₁Si₂₂Ti₇ oxide", "family": "optical oxide films and glasses", "design": {"base": "Ta", "second": "Si", "second_percent": 22, "third": "Ti", "third_percent": 7, "fourth": null, "fourth_percent": 0}, "nominal_atomic_percent": {"O": 70.19, "Si": 6.56, "Ta": 21.16, "Ti": 2.09}, "method": "The learned potential PET-MAD-S 1.6 cooled 6 melts of about 101 atoms (starting temperature 4200 to 4500 K) at 92 to 99 K/ps, with its pressure corrected to DFT's, to 45% of their starting temperature, and then to 300 K in a few ps. r²SCAN+rVV10 then relaxed each glass's atoms and volume at 0 K. Springs kept the hot anions from pairing. So fast a quench leaves more disorder than a real glass has, and the composition may really crystallise or unmix. VASP then calculated the cells in r²SCAN+rVV10 at one k-point, without spin. A cell counts as relaxed if no force is over 0.15 eV/Å. A learned potential proposes how the ions follow a strain or a field, and directions in which it slides are pinned. That can leave one cell's modulus a fifth too high. The moduli are Voigt's averages, an upper bound. Neighbours are counted within 1.32 times the cation's usual distance to its three nearest anions, and their means are over the cations. The mean bond length averages each kind of bond's median. The formation energy is from the elements' crystals and molecules, whose runs had their own cutoff and k-meshes, with no correction. The electrons' responses are plain r²SCAN's. The spectrum is of independent electrons on a finer mesh, with the empty bands raised by HSE06's shift. Tauc's line is fitted where α is 30,000 to 200,000 per cm, and no gap is given where it ends well below the cells' lowest transitions. The index is at 633 nm, from ε∞ in a finite field, with that spectrum's dispersion.", "check_against_measurements": {"summary": "Against measurements on dense films and bulk glasses of oxides and oxynitrides, this method's mean error, and its root-mean-square error in a change, were: density 1% low and 5% (45 cases); Young's modulus 18% low and 21% (29 cases); index 1% high and 3% (34 cases); dielectric constant κ 3% low and 37% (76 cases); Tauc gap 13% low and 23% (31 cases, and 1 with no value). Over amorphous materials of all sorts, they were 1% high and 2% for 50 bond lengths, and 1% high and 13% for 53 coordination numbers. No formation energy or thermal conductivity was compared.", "properties": {"density": {"bar": "met", "least_change_taken_as_resolved": "12%"}, "Young's modulus": {"bar": "missed, with an error in a change of 21% (23% among films), against a bar of 11% and 64% for predicting no change", "least_change_taken_as_resolved": "26%"}, "refractive index": {"bar": "missed, with an error in a change of 4.1% among films, against a bar of 3.5% and 19% for predicting no change", "least_change_taken_as_resolved": "7%"}, "dielectric constant κ": {"bar": "missed, with an error in a change of 37% (45% among films), against a bar of 15% and 90% for predicting no change", "least_change_taken_as_resolved": "57%"}, "Tauc gap": {"bar": "missed, with an error in a change of 23%, against a bar of 9% and 39% for predicting no change", "least_change_taken_as_resolved": "26%"}, "mean bond length": {"bar": "missed, with an error in a change of 2.7% among films, against a bar of 2% and 22% for predicting no change", "least_change_taken_as_resolved": "4%"}, "mean coordination number": {"bar": "missed, with an error in a change of 13% (15% among films), against a bar of 10% and 69% for predicting no change", "least_change_taken_as_resolved": "17%"}}}, "density_g_per_cm3": {"mean": 6.174, "standard_error": 0.092, "cells": 6}, "youngs_modulus_gpa": {"mean": 86.807, "standard_error": 2.184, "cells": 6}, "refractive_index": {"mean": 1.976, "standard_error": 0.013, "cells": 4}, "static_dielectric_constant": {"mean": 14.521, "standard_error": 0.432, "cells": 4}, "tauc_gap_ev": {"mean": 4.755, "standard_error": 0.025, "cells": 4}, "mean_coordination": {"mean": 5.133, "standard_error": 0.025, "cells": 6}, "mean_bond_length_angstrom": {"mean": 1.883, "standard_error": 0.001, "cells": 6}, "formation_energy_ev_per_atom": {"mean": -3.022, "standard_error": 0.005, "cells": 6}, "reuss_lower_bound_on_youngs_modulus_gpa": 75.408, "neighbours": {"O": {"Si": {"number": 0.377, "median_distance_angstrom": 1.623}, "Ta": {"number": 1.667, "median_distance_angstrom": 1.944}, "Ti": {"number": 0.134, "median_distance_angstrom": 1.857}}, "Si": {"O": {"number": 4.0, "median_distance_angstrom": 1.623}}, "Ta": {"O": {"number": 5.523, "median_distance_angstrom": 1.944}}, "Ti": {"O": {"number": 4.75, "median_distance_angstrom": 1.857}}}, "spectrum": {"note": "Near and below the gap it includes the defect states that so fast a quench leaves.", "photon_energy_ev": [3.8, 4.3, 4.8, 5.3, 5.8, 6.3, 6.8, 7.3, 7.8], "epsilon_2": [0.0, 0.0, 0.051, 0.7, 2.395, 3.96, 4.811, 4.729, 4.199]}, "notes_on_the_results": {"remarks": ["HSE06's highest filled and lowest empty levels at Γ, which may be a defect's, lie 4.72, 4.70, 4.90, 4.63 eV apart in the cells. It puts the six levels on each side of the gap 1.14 eV further apart, on average, than r²SCAN does.", "Tauc's line is fitted to the cells' mean r²SCAN spectrum of independent electrons, raised by that much, where α is 30,000 to 200,000 cm⁻¹. α first reaches 10,000 cm⁻¹ at 4.90 eV and 100,000 cm⁻¹ at 5.40 eV.", "The cells' own indices are 1.993, 1.989, 1.936, 1.986, and those cells' mean density is 6.146 g/cm³."]}, "run_times": ["melt and quench on the learned potential PET-MAD-S 1.6 (with VASP's single points, to correct its pressure), 6 runs (97 to 104 atoms): 6,142 to 9,546 s each on 4 vCPUs (AMD EPYC).", "r²SCAN+rVV10 relaxation in VASP, 6 runs (97 to 104 atoms): 328 to 1,654 s each on 16 vCPUs (AMD EPYC, Intel Xeon).", "r²SCAN response to a field in VASP, 4 runs (97 to 104 atoms): 1,615 to 2,633 s each on 16 vCPUs (AMD EPYC, Intel Xeon).", "r²SCAN+rVV10 force constants in VASP, 4 runs (97 to 104 atoms): 680 to 1,069 s each on 16 vCPUs (AMD EPYC, Intel Xeon).", "r²SCAN+rVV10 elastic constants in VASP, 6 runs (97 to 104 atoms): 1,172 to 2,045 s each on 16 vCPUs (AMD EPYC).", "HSE06 levels in VASP, 4 runs (97 to 104 atoms): 212 to 296 s each on 16 vCPUs (AMD EPYC, Intel Xeon).", "r²SCAN optical spectrum in VASP, 4 runs (97 to 104 atoms): 546 to 1,455 s each on 16 vCPUs (AMD EPYC, Intel Xeon)."]}